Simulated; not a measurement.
{"formula": "Cu5Au4", "space_group": "P-1", "property": "electric field gradients and quadrupole couplings", "method": {"name": "r²SCAN", "program": "dft", "known_error": "These runs use's own PAW data, which differ from the ground state's."}, "notes": ["The gradients are for atoms at rest. Vzz is the tensor's principal value of largest size. A coupling is the size of eQVzz/h, for the isotope's tabulated quadrupole moment Q (Stone, IAEA, INDC(NDS)-0833, 2021). A site's number counts its element's sites in the structure's order.", "Spin–orbit coupling is left out, which can move the gradients at and beside Au. In our tests it moved some heavy elements' by next to nothing, and Bi's in Bi₂Se₃ by over half."], "caution": "Some of these results are doubtful; see the notes after them.", "structure": {"cell": {"a": 4.637, "b": 4.822, "c": 6.069, "alpha": 74.8, "beta": 83.36, "gamma": 81.81}, "sites": [["Cu", "1a", 0, 0, 0], ["Cu", "2i", 0.1106, 0.5605, 0.7874], ["Cu", "2i", 0.225, 0.1014, 0.5596], ["Au", "2i", 0.2995, 0.6663, 0.3511], ["Au", "2i", 0.4386, 0.2204, 0.1186]], "relaxed_in": "r²SCAN", "starting_structure": "a calculated one from the Alexandria database"}, "values": {"sites": {"Cu1": {"Vzz_1e21_V_per_m2": -1.46, "asymmetry": 0.14, "isotope": "63Cu", "quadrupole_coupling_size_MHz": 7.79, "highest_NQR_line_MHz": 3.91}, "Cu2": {"Vzz_1e21_V_per_m2": 1.36, "asymmetry": 0.52, "isotope": "63Cu", "quadrupole_coupling_size_MHz": 7.23, "highest_NQR_line_MHz": 3.78}, "Cu3": {"Vzz_1e21_V_per_m2": -0.9, "asymmetry": 0.48, "isotope": "63Cu", "quadrupole_coupling_size_MHz": 4.77, "highest_NQR_line_MHz": 2.48}, "Au1": {"Vzz_1e21_V_per_m2": -4.09, "asymmetry": 0.85, "Vzz_axis": "at 56° to its shortest bond (to Cu)", "isotope": "197Au", "quadrupole_coupling_size_MHz": 54.1, "highest_NQR_line_MHz": 30.2}, "Au2": {"Vzz_1e21_V_per_m2": -4.5, "asymmetry": 0.35, "Vzz_axis": "at 57° to its shortest bond (to Cu)", "isotope": "197Au", "quadrupole_coupling_size_MHz": 59.6, "highest_NQR_line_MHz": 30.4}}}, "ground_state": {"method": "r²SCAN", "program": "dft", "energy_above_hull_meV_per_atom": 40, "magnetic_order": "none"}, "notes_on_the_results": {"notes": ["By Löwdin's projections in the DFT code, Au1's d orbitals hold 9.76 electrons, and dxy + dx²−y² − (dxz + dyz)/2 − dz² is +0.01, with z along the axis of Vzz; Au2's d orbitals hold 9.76 electrons, and dxy + dx²−y² − (dxz + dyz)/2 − dz² is +0.01, with z along the axis of Vzz. These counts move charge from anions to cations, so they compare only between sites with like neighbours, and to about 0.03 electron. A positive imbalance makes Vzz more positive, but uneven p orbitals, which aren't counted, often outweigh it.", "The gradient at Au1 and Au2 is less sure than the known error says. Those of linear gold(I) were 11 to 38% too small, and those of square-planar gold(III) up to 1.9 mm/s off, most of all where the measured one is near zero.", "At Cu1, Cu2 and Cu3, a coarser mesh of k-points may change the gradient by up to a quarter, or by 0.04 × 10²¹ V/m² where it is small.", "Where the asymmetry is near 1, Vzz's sign and axis say little.", "The remaining notes are on the crystal's structure and ground state.", "Another structure of this formula, one from Alexandria in space group I4/mmm, lies 30 meV per atom below the crystal."]}, "run_times": {"this_property": ["r²SCAN single point with electric field gradients (9 atoms, 3,060 k-points): 2.5 min on 16 vCPUs (Intel Xeon).", "r²SCAN single point with electric field gradients on a coarser k-mesh as a check (9 atoms, 1,456 k-points): 76 s on 16 vCPUs (Intel Xeon).", "r²SCAN single point (9 atoms, 720 k-points): 64 s on 16 vCPUs (Intel Xeon).", "Together these used 77 vCPU-minutes."]}}